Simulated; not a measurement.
{"formula": "Cu2ZnSiTe4", "space_group": "I-42m", "property": "point defect", "of": {"defect": "Te vacancy"}, "method": {"name": "DD-RSH-CAM supercell at one k-point, with the atoms relaxed from where r²SCAN+rVV10 left them after a search in PBEsol, and corrected for its size, with r²SCAN+rVV10's changes of energy in a larger supercell of 128 atoms", "program": "VASP 6.6.1, with our DFT code for the band gap and the permittivities, and pydefect 0.10.1 for the correction", "known_error": "Seven anion vacancies' levels were 0.2 eV from measured ones on average; those tests had no larger supercell and no relaxation in the hybrid."}, "notes": ["Charges from +2 to −4 were calculated, in a supercell of 48 atoms whose images lie 11.1 Å apart. There, at one mean-value k-point, away from Γ, VASP relaxed 18 defect structures with PBEsol, and then, with r²SCAN+rVV10, the best at each charge that the defect held. A relaxation stops, often at its first step in the second functional, once it is predicted to gain under 4 meV more in the first or 8 meV in the second, and that gain is counted. One that runs out of steps may have up to 50 meV left. The size correction (after Kumagai and Oba) uses a static permittivity of 12.6 to 12.7 by axis.", "Only the nearest neighbours are listed, so longer bonds may be left out.", "The remaining notes are on the crystal's structure and ground state.", "r²SCAN+rVV10 puts Cu's and Ag's filled d levels too high, so such a compound's gap is typically 0.6 to 1.1 eV too narrow, and can close.", "With spin–orbit coupling a gap in r²SCAN+rVV10 is usually too narrow, so it needn't be nearer the real one than the gap without."], "caution": "Some of these results are doubtful; see the notes after them.", "structure": {"cell": {"a": 5.947, "c": 11.842}, "sites": [["Cu", "4d", 0, 0.5, 0.25], ["Zn", "2a", 0, 0, 0], ["Si", "2b", 0, 0, 0.5], ["Te", "8i", 0.2422, 0.2422, 0.3703]], "relaxed_in": "r²SCAN+rVV10", "starting_structure": "a calculated one from the Materials Project"}, "values": {"host_band_gap_eV": 1.38, "stable_charges": [0, -1, -2], "transition_levels": [{"charges": "0/-1", "above_valence_band_eV": 0.84, "below_conduction_band_eV": 0.54}, {"charges": "-1/-2", "above_valence_band_eV": 1.18, "below_conduction_band_eV": 0.19}], "capture_of_a_carrier": {"charge_before": -1, "captures": "hole", "zero_phonon_line_eV": 0.84, "relaxation_energy_eV": 0.35, "mean_phonon_energy_meV": null, "huang_rhys_factor": null, "classical_barrier_to_nonradiative_capture_eV": null, "emission_peak_if_radiative_eV": 0.49, "emission_width_at_300_K_eV": 0.32}}, "ground_state": {"method": "r²SCAN+rVV10", "program": "our DFT code", "energy_above_hull_meV_per_atom": 11, "magnetic_order": "none"}, "notes_on_the_results": {"notes": ["VASP then relaxed the perfect cell and five of the defect's structures in DD-RSH-CAM, on the same lattice but without dispersion forces. The perfect cell's atoms moved by up to 0.05 Å, which gained 0.25 eV, and the defect's structures were given the same moves beforehand. The valence-band top is the perfect cell's highest level, moved by r²SCAN's step from its k-point to the true top. The gap of 1.38 eV is DD-RSH-CAM's by our DFT code on r²SCAN's structure, plus the 0.17 eV by which relaxing widened it at the cell's k-point. These values leave out spin–orbit coupling, which narrows the ground state's gap by 0.17 eV. DD-RSH-CAM's share of exact exchange falls from 100% at short range to 9% at long range, which is the inverse of the crystal's electronic permittivity, and is half way between at 0.4 Å. In our tests DD-RSH-CAM gives Cu₂O its measured gap, but makes those of CuCl, CuBr and CuI 0.5 to 0.8 eV too wide.", "With r²SCAN+rVV10, VASP also relaxed the states that are stable or nearly so in a larger supercell, of 128 atoms whose images lie 16.8 Å apart, and corrected them likewise. That changed their energies by +0.03 eV at 0, +0.12 eV at −1, +0.32 eV at −2 and +0.23 eV at −3. DD-RSH-CAM wasn't run in that cell, and its energies at those charges are given the same changes. A still larger cell might move a level by up to as much again, either way.", "As the Fermi level rises through the gap, the defect's charge goes from 0 to −1, then −2. (0/−1) lies 0.84 eV above the valence-band top and 0.54 eV below the conduction-band bottom. (−1/−2) lies 1.18 eV above the valence-band top and 0.19 eV below the conduction-band bottom. No positive state was found to be stable in the gap.", "Counting from the valence-band top, the study from r²SCAN+rVV10's energies, in HSE06's gap of 1.0 eV, has (0/−1) at 0.61 eV; (−1/−2) at 0.96 eV. That puts (0/−1) 0.42 eV and (−1/−2) 0.07 eV below HSE06's conduction-band bottom. Not all of that study's levels are settled.", "At a charge of 0, its nearest Si (at first 2.51 Å away) moves about 0.55 Å inwards, its 2 nearest Cu (at first 2.56 Å away) move about 0.25 Å outwards, and its nearest Zn (at first 2.67 Å away) moves about 0.45 Å outwards. At a charge of −1, with one unpaired electron and 55% of the atoms' spin on one Zn, one Si, two Cu and one Te, one Cu atom nearby moves 1.8 Å towards the site, and then has 1 Cu at 2.44 Å, 1 Si at 2.53 Å, 1 Zn at 2.60 Å and 1 Te at 2.71 Å, while one other Cu atom moves 1.8 Å towards the site. At a charge of −2, one Cu atom nearby moves 1.8 Å towards the site, and then has 1 Cu at 2.40 Å, 1 Zn at 2.49 Å, 1 Si at 2.52 Å and 1 Te at 2.71 Å, while one other Cu atom moves 1.8 Å towards the site.", "The defect's own relaxation in DD-RSH-CAM gained 0.08 eV at 0, 0.14 eV at −1, 0.13 eV at −2, 0.18 eV at −3 and 0.14 eV at −4.", "At a charge of −1 the defect can capture a hole from the valence-band top, which frees 0.84 eV. The atoms then rearrange, by 24.9 amu^½ Å in mass-weighted distance, and give 0.35 eV to phonons, so the emission peaks at 0.49 eV. An atom moves by 1.5 Å or more, so that distance is too long if a like site lies nearer. By the forces that set off that motion, the phonons' mean energy is 15 meV, and so the Huang–Rhys factor is 23. That makes the band 0.17 eV wide at half its height in the cold, and 0.32 eV at 300 K. The two states' parabolas cross 0.17 eV up, which is the classical barrier to capture without light. Any error in DD-RSH-CAM's gap passes into these energies. One pair of parabolas doesn't describe so long a move, so the phonons' energy, the Huang–Rhys factor and the barrier can't be trusted. This hybrid's light wasn't checked against measurement.", "That near the conduction-band bottom, and at so high a charge, (−1/−2) may not lie in the gap at all, given the error of the correction for the cell's size."]}, "run_times": {"this_property": ["Our DFT code, r²SCAN DFPT permittivity and Born charges with their ground state (8 atoms, 200 k-points, further k-points of its own for the field's response): 82 s on 4 vCPUs (AMD EPYC 9R45).", "Our DFT code, RPA@r²SCAN dielectric matrix at one q-point with its ground state (8 atoms, 4 k-points, 874 empty bands, 150 eV screening cutoff): 21 s on 16 vCPUs (AMD EPYC).", "Our DFT code, DD-RSH-CAM single point (8 atoms, 75 k-points): 45 s on 16 vCPUs (AMD EPYC).", "Our DFT code, DD-RSH-CAM's screened stand-in single point with band energies (8 atoms, 75 k-points, bands at 3 k-points): 79 s on 16 vCPUs (AMD EPYC).", "Our DFT code, r²SCAN single point, 2 runs (8 atoms): 11 s (200 k-points) and 14 s (75 k-points) on 4 vCPUs (Intel Xeon).", "Our DFT code, r²SCAN single point with band energies, 3 runs (8 atoms): from 9 s (5×5×5 k-mesh, bands at 4 k-points) to 24 s (147 k-points, bands at 70 k-points) on 4 vCPUs (Intel Xeon 6975P-C), summing to 44 s.", "Our DFT code, HSE06 single point with band energies (8 atoms, 75 k-points, bands at 3 k-points): 61 s on 16 vCPUs (AMD EPYC).", "Our DFT code, r²SCAN DFPT Γ-point phonons, permittivity and Born charges with their ground state (8 atoms, 200 k-points, further k-points of its own for the field's response): 5.5 min on 4 vCPUs (Intel Xeon Platinum 8488C).", "pydefect, finite-size charge corrections, 27 runs: 2 to 3 s each on 4 vCPUs, summing to 60 s.", "Its runs, timed or not, include those on the perfect crystal, and the semilocal search for the defect's structures."]}}